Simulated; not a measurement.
{"formula": "CaMgSe2", "space_group": "R-3m", "property": "point defect", "of": {"defect": "Pr on Ca's site"}, "method": {"name": "HSE06 supercell at one k-point, with the atoms held where r²SCAN left them after a search in PBEsol, and corrected for its size, with the 4f electrons of Pr held in the core, as many as Pr³⁺ has", "program": "VASP 6.6.1, with our DFT code for the band gap and the permittivities, and pydefect 0.10.1 for the correction", "known_error": "This sort of defect wasn't checked systematically, but donors' levels deeper than 0.1 eV were 0.3 eV from measured ones on average, and anion vacancies' 0.5 eV; any level at which the 4f shell of Pr gains or loses an electron is missing, and so is any charge that needs one."}, "notes": ["Charges from +1 to −3 were calculated, in a supercell of 48 atoms whose images lie 10.7 Å apart. There, at one mean-value k-point, away from Γ, VASP relaxed 18 defect structures with PBEsol, and then, with r²SCAN, the best at each charge that the defect held. A relaxation stops, often at its first step in the second functional, once it is predicted to gain under 4 meV more in the first or 8 meV in the second, and that gain is counted. One that runs out of steps may have up to 50 meV left. The size correction (after Kumagai and Oba) uses a static permittivity of 13.6 to 13.7 by axis.", "The 4f electrons of Pr are held in the core, so any band edge, level or trapping that they would bring is left out.", "Each charge's spin was chosen at a k-point that splits degenerate levels, and in PBEsol unless another came close there, so a higher one may be the true one. Only the nearest neighbours are listed, so longer bonds may be left out.", "The remaining notes are on the crystal's structure and ground state.", "The gap in r²SCAN is typically 20 to 30% too narrow, by our tests."], "caution": "Some of these results are doubtful; see the notes after them.", "values": {"host_band_gap_eV": 3.37, "stable_charges": [1, 0, -1], "further_charges_may_be_stable": true, "transition_levels": [{"charges": "+1/0", "above_valence_band_eV": 2.92, "below_conduction_band_eV": 0.44}, {"charges": "0/-1", "above_valence_band_eV": 3.3, "below_conduction_band_eV": 0.06}]}, "structure": {"cell": {"a": 4.034, "c": 19.771}, "sites": [["Ca", "3a", 0, 0, 0], ["Mg", "3b", 0, 0, 0.5], ["Se", "6c", 0, 0, 0.2433]], "relaxed_in": "r²SCAN", "starting_structure": "a calculated one from the Alexandria database"}, "ground_state": {"method": "r²SCAN", "program": "our DFT code", "energy_above_hull_meV_per_atom": 27, "magnetic_order": "none"}, "notes_on_the_results": {"notes": ["VASP then ran HSE06 on five of the defect's structures and on the perfect cell, with the atoms held. Those are the states that were stable in r²SCAN or might become so, and the hybrid hasn't tested any other charge. The valence-band top is the perfect cell's highest level, moved by r²SCAN's step from its k-point to the true top, and the gap of 3.4 eV is HSE06's by our DFT code.", "As the Fermi level rises through the gap, the defect's charge goes from +1 to 0, then −1. (+1/0) lies 2.92 eV above the valence-band top and 0.44 eV below the conduction-band bottom. (0/−1) lies 3.30 eV above the valence-band top and 0.06 eV below the conduction-band bottom.", "Counting from the valence-band top, the study from r²SCAN's energies, in the same gap, has (+1/0) at 2.77 eV. That study's energy at a charge of 0 isn't plain r²SCAN's, whose self-interaction tends to spread a carrier. The trapped electron's energy is taken from its orbital, as calculated in the same structure without that carrier.", "At a charge of +1, it has 6 Se at 2.95 Å, where Ca had 6 Se at 2.93 Å. At a charge of 0, with one unpaired electron and 77% of the atoms' spin on one Pr, it has 6 Se at 2.96 to 3.00 Å, where Ca had 6 Se at 2.93 Å. At a charge of −1, with two unpaired electrons and 72% of the atoms' spin on one Pr, it has 6 Se at 3.03 Å, where Ca had 6 Se at 2.93 Å.", "With self-interaction taken out, the study in r²SCAN traps an electron 0.60 eV from the conduction-band bottom, at a charge of 0. Methods can differ by half an eV or more on such a carrier, even on one structure.", "No starting structure put a second electron into the first one's distortion, so a state with two may lie lower than any here, which would deepen its level or add one.", "The level (0/−1) lies so near the conduction-band bottom that the charge −1 may not be stable. HSE06 often makes so wide a gap too narrow, by a few tenths of an eV or, in the widest, by over 2 eV, so levels may lie further from one edge or both than is given, and one just inside the true gap may be missed."]}, "run_times": {"this_property": ["Our DFT code, r²SCAN single point (4 atoms, 108 k-points): 3 s on 4 vCPUs (Intel Xeon).", "Our DFT code, HSE06 single point (4 atoms, 108 k-points): 6 s on 16 vCPUs (Intel Xeon).", "Our DFT code, r²SCAN single point with band energies (4 atoms, 196 k-points, bands at 4 k-points): 4 s on 4 vCPUs (Intel Xeon).", "Our DFT code, r²SCAN DFPT Γ-point phonons, permittivity and Born charges with their ground state (4 atoms, 108 k-points, further k-points of its own for the field's response): 26 s on 4 vCPUs (AMD EPYC).", "pydefect, finite-size charge corrections, 28 runs: 2 to 4 s each on 4 vCPUs (AMD EPYC), summing to 76 s.", "Its runs, timed or not, include those on the perfect crystal, and the semilocal search for the defect's structures."]}}